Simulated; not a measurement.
{"step": "C2H5* → CH3CH* + H*", "face": "HfSi(210)", "about": "Part of a network of reactions for the thermal atomic layer deposition of HfSi on itself. The slab was cut from the crystal at rev-vdW-DF2's lattice (a = 6.878, b = 3.778, c = 5.234 Å), and is 6.0 Å thick, with its lowest 42% of atoms held and Si outermost. In rev-vdW-DF2 it had the lowest surface energy of 39 endings of 9 low-index faces that aren't polar, each in its smallest cell, at chemical potentials midway between those of the film's equilibria with its two neighbouring solids. In rev-vdW-DF2's tests of this slab with Cl, CO and an adatom, a finer k-mesh than the energies' moved an energy of adsorption by up to 0.004 eV (0.2%), a wider cell (where the site was the same) by 0.009 eV (0.5%), and more held layers by 0.07 eV (4.1%), where the percentages are of those energies' mean size.", "method": "Plane-wave PAW DFT in our DFT code. rev-vdW-DF2 made the structures and vibrations, from starts that learned potentials proposed, and r²SCAN+rVV10, optB88-vdW and RPBE are single points on those structures. optB88-vdW is close kin to rev-vdW-DF2, so their agreement shows little, and RPBE has no dispersion, so it binds large fragments too weakly. A star marks what is adsorbed. Each fragment is alone in its cell on a clean face, where a film that grows is crowded and rough. Energies are electronic, with no zero-point energy unless they say so. The slab is Hf24Si24, with its lowest 20 atoms held, in a cell of 1.07 nm² by 22.5 Å, with a dipole correction. Its k-mesh is 2×2 shifted for structures and 3×3 for energies, which are extrapolated from a Gaussian smearing of 0.2 eV. Each energy had a search for lower electronic states. rev-vdW-DF2's also tested for a magnet, and the other methods have spin only where it found one. Wavenumbers are with the slab held still, so by the reduced mass the stretch of a bond to one of its atoms is too low, by up to about half where that atom is much the lighter. Reactants and products are each at their lowest found, and apart, from runs that aren't among those timed here. Atoms count as bonded within 1.22 times the sum of their covalent radii plus 0.1 Å, and hollows of different stacking aren't told apart.", "search": "The learned potential PET-MAD began 18 scans and 40 guesses with the bonds half made, and refined the lowest, which it also tried at 24 other places. Another learned potential climbed from 32 copies of the lowest tops. DFT tried 4 of the lowest paths, and a lower one may exist. Moves between sites and conformers are taken to be faster than the step. One calculator jumped between all these structures, which is the likely cause of any warning on its trajectory's energy.", "known_errors": ["Against 15 barriers of small molecules on Ru, Rh, Ir and NiAl, derived from measurements (three are those of functionals that match molecular beams, one of them RPBE), the mean absolute error was 0.41 eV (46% of the mean size) in rev-vdW-DF2, 0.50 (55%) in r²SCAN+rVV10, 0.35 (39%) in optB88-vdW and 0.16 (18%) in RPBE. On average rev-vdW-DF2 put the 7 from the gas 0.56 eV (77%) too low, the 5 splittings on the surface 0.29 eV (31%) too low and the 3 recombinations 0.28 eV (22%) too high. In rev-vdW-DF2, 29 differences between them of over 0.2 eV (0.87 on average) were 58% off, and 86% had the right sign. So rev-vdW-DF2 missed our pass mark (0.2 eV and 25%, with differences under 50% off and 85% right in sign). RPBE met it. Trends between faces are barely tested. No measured case had a halogen, a precursor or a large ligand, or was on Mo or a silicide.", "A random 162 steps were searched again on PET-MAD alone, about three times as hard and from another seed. In rev-vdW-DF2 its top was over 0.1 eV lower (about 14% of a typical barrier) in 24, and that much higher in 11. Only 10 of the lower ones were converged saddles that lead to the products, and those were at most 0.5 eV lower.", "As a test of the program alone, VASP made r²SCAN+rVV10 single points on the same structures for 1099 steps of smaller fragments without spin. Its barriers differed from our DFT code's by a mean 0.004 eV (0.6% of their mean size), and by at most 0.03."], "outcome": "The top is a saddle that was converged on DFT's forces, with a negative curvature along its mode. DFT relaxations from its two sides gave the structures before and after it. Those could stop at 0.05 eV/Å, so either may be a shelf and no true minimum.", "top_above_the_reactants_eV": {"rev-vdW-DF2": 0.69, "r²SCAN+rVV10": 0.69, "optB88-vdW": 0.8, "RPBE": 0.97, "range": "0.28 eV, 36% of their mean size (0.11 eV without RPBE)"}, "reaction_energy_eV": {"rev-vdW-DF2": -0.37, "r²SCAN+rVV10": -0.41, "optB88-vdW": -0.31, "RPBE": -0.05, "range": "0.36 eV, 126% of their mean size (0.10 eV without RPBE)", "signs": "agree"}, "rates": {"about": "By transition-state theory, at kT/h over the highest in free energy of the top and the two sides, with no tunnelling, diffusion or count of equivalent paths. Where two fragments meet, a constant is per site, and is to be multiplied by both coverages. The adsorbate's atoms vibrate harmonically on a rigid slab, with imaginary modes and those under 50 cm⁻¹ raised to that, which understates the entropy of what is loosely bound.", "°C": [200, 300, 400], "forward": {"rev-vdW-DF2_zero_point_change_to_the_top_eV": -0.17, "rev-vdW-DF2_prefactor_over_the_top_at_300_°C_per_s": "2.1e+12", "log10_rate_constant_per_s": {"rev-vdW-DF2": [6.8, 7.8, 8.5], "r²SCAN+rVV10": [6.8, 7.8, 8.5], "optB88-vdW": [5.6, 6.8, 7.7], "RPBE": [3.8, 5.3, 6.4], "range": [3.0, 2.5, 2.1], "range_without_RPBE": [1.2, 1.0, 0.8]}}, "backward": {"rev-vdW-DF2_zero_point_change_to_the_top_eV": -0.02, "rev-vdW-DF2_prefactor_over_the_top_at_300_°C_per_s": "1.2e+13", "log10_rate_constant_per_s": {"rev-vdW-DF2": [1.9, 3.9, 5.3], "r²SCAN+rVV10": [1.6, 3.6, 5.1], "optB88-vdW": [1.5, 3.6, 5.0], "RPBE": [2.4, 4.3, 5.6], "range": [0.9, 0.7, 0.6], "range_without_RPBE": [0.4, 0.3, 0.3]}}}, "in_rev-vdW-DF2": {"apart": {"C2H5*": "C to 1 Hf and 1 Si; H to 1 Hf", "CH3CH*": "C to 2 Hf and 1 Si; H to 1 Hf (×2); C to 1 Hf", "H*": "H to 2 Hf"}, "along_the_path": {"before": {"eV_against_the_top_on_the_structures_mesh": -0.68, "parting_C1–H2_Å": 1.13, "bonded": "C to 2 Hf and 1 Si; H to 1 Hf (×2); C to 1 Hf"}, "top": {"eV_against_the_top_on_the_structures_mesh": 0.0, "parting_C1–H2_Å": 1.62, "bonded": "C to 2 Hf and 1 Si; H to 2 Hf and 1 Si; C to 1 Hf; H to 1 Hf"}, "after": {"eV_against_the_top_on_the_structures_mesh": -1.04, "parting_C1–H2_Å": 2.92, "bonded": "C to 2 Hf and 1 Si; H to 2 Hf; H to 1 Hf (×2); C to 1 Hf"}}, "at_the_top": {"bonds_to_the_slab_Å": {"C1–Si(s)": [1.91], "C1–Hf(s)": [2.43, 2.6], "H2–Si(s)": [1.9], "H2–Hf(s)": [2.05, 2.06], "C4–Hf(s)": [2.73], "H6–Hf(s)": [2.25]}, "own_bonds_Å": {"C1–H3": 1.11, "C1–C4": 1.52, "C4–H5": 1.1, "C4–H6": 1.13, "C4–H7": 1.1}, "bader_charge_e": -1.23, "bader_charges_e": {"C1": -0.99, "H2": -0.28, "H3": 0.03, "C4": -0.01, "H5": 0.04, "H6": -0.05, "H7": 0.04}, "work_function_eV": {"clean": 4.4, "with_it": 3.87}, "d_band_centre_of_the_bonded_atoms_when_clean_eV": 1.42, "largest_move_of_a_slab_atom_Å": 0.22, "wavenumbers_cm-1": "828i 126 176 192 281 356 520 708 939 966 992 1083 1173 1262 1360 1385 1490 2619 2819 2953 3011", "structure_Å": "C1 0.00 0.00 1.11; H2 -0.58 -1.33 0.37; H3 0.91 -0.53 1.46; C4 -1.07 0.06 2.19; H5 -1.15 -0.89 2.74; H6 -2.12 0.27 1.83; H7 -0.88 0.88 2.89; Hf(s) 1.05 -1.32 -0.88; Hf(s) -1.90 0.06 -0.40; Si(s) 0.36 1.56 0.06; Si(s) -1.39 -2.57 -0.81"}}, "run_times": ["a search for a fragment's poses with the learned potential PET-MAD (55 atoms): 167 s on 16 vCPUs (Intel Xeon).", "a search for a step's saddles with the learned potential PET-MAD (55 atoms): 340 s on 16 vCPUs (AMD EPYC).", "rev-vdW-DF2 search for a saddle and its ends in our DFT code, with the learned potential PET-MAD choosing the steps, 2 runs (55 atoms): 461 to 905 s each on 16 vCPUs (AMD EPYC, Intel Xeon).", "rev-vdW-DF2 relaxation of a slab in our DFT code (48 atoms): 69 s on 16 vCPUs (Intel Xeon).", "rev-vdW-DF2 single point on a slab in our DFT code, with a search for lower electronic states, 3 runs (48 to 55 atoms): 25 to 248 s each on 16 vCPUs (AMD EPYC, Intel Xeon).", "r²SCAN+rVV10 single point on a slab in our DFT code, with a search for lower electronic states, 2 runs (48 to 55 atoms): 90 to 221 s each on 16 vCPUs (AMD EPYC, Intel Xeon).", "optB88-vdW single point on a slab in our DFT code, with a search for lower electronic states, 2 runs (48 to 55 atoms): 49 to 50 s each on 16 vCPUs (AMD EPYC).", "RPBE single point on a slab in our DFT code, with a search for lower electronic states, 2 runs (48 to 55 atoms): 24 to 43 s each on 16 vCPUs (AMD EPYC).", "searches for saddles and their ends with a learned potential, and not DFT (55 atoms): 15 s on one shared H100.", "rev-vdW-DF2 force constants of an adsorbate by finite differences in our DFT code, 2 runs (55 atoms): 307 to 445 s each on 16 vCPUs (AMD EPYC, Intel Xeon)."]}